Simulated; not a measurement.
{"formula": "BiTa3(PO4)6", "space_group": "R3", "property": "large polarons", "method": {"name": "r²SCAN, by Fröhlich's model and Feynman's solution of it, from the band masses, the Born charges and the vibrations at Γ", "program": "dft", "known_error": "In our tests on six simple semiconductors and halides, the electrons' coupling lay within 20% of the value that follows from measurements in five (listed by Devreese, arXiv:cond-mat/0004497) and was half of it in CuCl (whose measured phonon we took from memory), and holes, edges of d or f bands and compounds of Pb, Bi or Po weren't tested."}, "notes": ["Spin–orbit coupling is left out. Where an edge is made of the levels of Bi or Ta, other than s levels, it can change that carrier's mass severalfold, and the other values change with the mass.", "Masses are in electron masses, at the polar phonons' energy from each band edge, and α is the Fröhlich coupling. The model leaves out short-range forces, which can trap a carrier whatever its α.", "Here k is in the reciprocal vectors of the cell that is given.", "The remaining notes are on the crystal's structure and ground state.", "With spin–orbit coupling a gap in r²SCAN is usually too narrow, so it needn't be nearer the real one than the gap without."], "values": {"electron_frohlich_coupling": null, "electron_polaron_binding_meV": null, "electron_polaron_mass_m_e": null, "hole_frohlich_coupling": 13.8, "hole_polaron_binding_meV": null, "hole_polaron_mass_m_e": null, "mean_longitudinal_polar_phonon_meV": 80}, "structure": {"cell": {"a": 8.741, "c": 22.483}, "sites": [["Bi", "3a", 0, 0, 0.0001], ["Ta", "3a", 0, 0, 0.2223], ["Ta", "3a", 0, 0, 0.5051], ["Ta", "3a", 0, 0, 0.7221], ["P", "9b", 0.0451, 0.6669, 0.7816], ["P", "9b", 0.0772, 0.3852, 0.2802], ["O", "9b", 0.0201, 0.1874, 0.2745], ["O", "9b", 0.0241, 0.82, 0.4611], ["O", "9b", 0.0597, 0.8491, 0.77], ["O", "9b", 0.0676, 0.834, 0.0629], ["O", "9b", 0.1586, 0.4093, 0.6146], ["O", "9b", 0.158, 0.6873, 0.8374], ["O", "9b", 0.1905, 0.4702, 0.2248], ["O", "9b", 0.1951, 0.4597, 0.3361]], "relaxed_in": "r²SCAN", "starting_structure": "a guess, made by putting other elements into another crystal's structure, and relaxing or resizing it with learned potentials"}, "ground_state": {"method": "r²SCAN", "program": "dft", "energy_above_hull_meV_per_atom": 0, "magnetic_order": "none"}, "notes_on_the_results": {"notes": ["ε∞ is 3.15 and ε₀ is 10.2, and 1/ε∞ − 1/ε₀, as a mean over directions, is 0.219. The longitudinal polar modes that screen most lie between 37 and 153 meV. One mean stands for them only roughly.", "Electrons, at the zone-boundary point k = (0, 0, 1.5): the conductivity mass is 8.4, and α uses ⟨√m⟩² = 5.8. Summed over the polar modes, α is 7.26, and with a mean phonon of 79 meV the length √(ħ/2mω) is 2.9 Å. The polaron is bound by 676 meV, and its mass is 180. By direction and band, the masses run from about 3.2 to 15 or more, so one mass stands for them only roughly. The polaron's binding and mass are unsure, since so strongly coupled a carrier may well trap itself and hop, which a large polaron's model doesn't describe. The conductivity mass and the polaron's mass are unsure, since they depend on how the band is interpolated and averaged between the calculated directions. None of these numbers for the electrons counts as a value, since in r²SCAN another valley, or a flat stretch of the band, lies within 0.05 eV of their edge, and the model leaves that out.", "Holes, at Γ: the conductivity mass is 29, and α uses ⟨√m⟩² = 21. Summed over the polar modes, α is 13.83, and with a mean phonon of 80 meV the length √(ħ/2mω) is 1.5 Å. The polaron is bound by 1840 meV, and its mass is 16000. By direction and band, the masses run from about 10 to 110 or more, so one mass stands for them only roughly. The polaron's binding and mass count as no value, since so strongly coupled a carrier may well trap itself and hop, which a large polaron's model doesn't describe. The conductivity mass and the polaron's mass are unsure, since they depend on how the band is interpolated and averaged between the calculated directions.", "Each band within 0.12 eV of an edge is calculated out to 0.4 Å⁻¹ from it, and interpolated smoothly between the calculated directions. The conductivity mass is from the carriers' mean squared speed in those bands, by Boltzmann's weights. Their kT is set to two fifths of the phonons' energy, so that a parabolic band's current would be carried at that energy.", "For the coupling and the range of masses, a band is taken as a parabola in each direction, which understates α and the polaron's mass where it flattens further out. Where it doesn't reach the phonons' energy, the parabola is fitted where it comes nearest to that, and is rough. In the coupling, a split-off band counts by its Boltzmann factor at 300 K, or is left out if it's over 0.04 eV away and flat in some direction. A polaron's mass is the conductivity mass times the factor that Feynman's whole solution gives for the ellipsoid that best fits its band.", "The remaining notes are on the crystal's structure and ground state.", "Without spin–orbit coupling, a wide gap in r²SCAN of an oxide of Bi is typically within about 10% of the measured edge of absorption."]}, "run_times": {"this_property": ["r²SCAN DFPT Γ-point phonons, permittivity and Born charges with their ground state (34 atoms, 25 k-points, further k-points of its own for the field's response): 4.2 min on 16 vCPUs (Intel Xeon).", "r²SCAN single point with band energies, 2 runs (34 atoms, 25 k-points, bands at 77 k-points): 48 to 56 s each on 16 vCPUs (Intel Xeon).", "Together these used 95 vCPU-minutes."]}}